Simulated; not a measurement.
{"material": "amorphous SiO₂/largely crystalline HfO₂ with an oxide layer of 50% Po and 50% Zr", "family": "dipole layers between amorphous silica and largely crystalline hafnia", "design": {"dopant": "Zr", "codopant": "Po", "share": 50}, "added_cations_1e14_per_cm2": {"Po": 3.63, "Zr": 3.63}, "method": "Learned potentials made this structure. NEP89 quenched the two films, and PET-MAD relaxed them, and then, with every mass set to 25 u, melted the middle of the stack at 5000 K, held it at 3200 K for 4.5 ps, cooled it to 1400 K in 9 ps and then to 100 K, and relaxed it. r²SCAN at 500 eV (PAW, Γ point, dipole correction) then relaxed it for up to 12 steps, towards 0.12 eV/Å. Atoms tagged 0 stayed where the potentials put them, and those tagged 2 moved as one body. The undoped stacks' and crystalline oxides' values were calculated beforehand in the DFT code, with the same PAW files. A threshold shift is the vacuum step of a blank, which is the same stack with a layer of HfO₂, less this stack's.", "check_against_measurements": "This method missed its check: for six elements, differences between mean shifts were 0.32 V off, where 0.25 was allowed and predicting no change gives 0.44. That supports a large change's direction, and not its size. The other quantities are unchecked. No measured shift was compared for Po. No measured shift was compared for Zr.", "limits": "There is no silicon channel, gate metal or fixed charge, and the layer was put at the interface by hand. The potentials have no explicit long-range electrostatics. PET-MAD's energies favour large dipoles more than r²SCAN's do, so it probably exaggerates differences between layers. The slab's free faces can set its gap. The melt's height is fixed by an assumed volume for each oxide, which the added thickness mostly repeats.", "note": "This is one small glass. Its step scatters from glass to glass by 0.6 to 1.2 V, depending on the layer, so only the mean of many is a prediction. A state's shares are as the DFT code divides it among the atoms, and another division would give other shares.", "zero_of_the_shifts": "The blank only adds HfO₂ to HfO₂, which should shift nothing, yet its vacuum step lies 0.26 ± 0.05 V from that of the stack with no layer, for an unknown cause. So the zero of these shifts is unsure by about that much, and those from the blank were mostly more negative than the measured ones.", "threshold_shift_of_all_cells_V": {"mean": -0.656, "standard_error": 0.065, "cells": 125, "mean_from_the_stack_with_no_layer": -0.385}, "r2SCAN": {"vacuum_step_hafnia_less_silica_eV": -1.236, "slab_gap_eV": 2.687, "highest_filled_state_shares": {"O": 0.94, "Si": 0.0, "Hf": 0.06, "Po": 0.0, "Zr": 0.01}, "lowest_empty_state_shares": {"O": 0.47, "Si": 0.01, "Hf": 0.05, "Po": 0.45, "Zr": 0.02}, "threshold_shift_V": -0.04, "largest_force_left_eV_per_angstrom": 0.651, "dopants": {"Po": {"effective_coordination_number": 3.83, "oxygen_bond_angstrom": 2.103, "share_of_its_oxygens_on_Si": 0.5, "share_of_its_oxygens_on_Hf": 0.38}, "Zr": {"effective_coordination_number": 5.78, "oxygen_bond_angstrom": 2.102, "share_of_its_oxygens_on_Si": 0.22, "share_of_its_oxygens_on_Hf": 0.61}}, "Si_O_Si_bridges": 43, "oxygens_on_one_Si": 10, "O_O_bonds": 0}, "structure_from_the_learned_potentials": {"cell_angstrom": [10.5, 10.5, 29.0], "elements": "O O O O O O Si O Si Si Si O O O O O Si Si Si O O O O O O Si Si Si O O O Si O O O O Si O O O O Si O O O O Si Si O O Si Si O O Si O O O O O Si Si Si Si O O O Si O O O Si O O Hf O O Hf Hf Hf O O O Hf O O O O Hf O O O Hf O O Hf O O O O Hf O Hf O O Hf O O O O O O Hf Hf Hf O Hf Hf O O O Hf Hf O Hf O O O Hf O Hf O O O O O O O O Hf Hf O O Hf O Po Po O Po O O Zr O Zr O O O O O O Zr O O Po O Zr O O", "tags": "010001100100101110101101100111011110100001101111011100001100000110101010222211121121122122122121222111221222211122111111122211121211212121222211111111111111111111111111", "positions_angstrom": [[2.609, 7.785, 8.114], [7.572, 6.685, 12.527], [5.663, 5.964, 8.33], [4.306, 8.141, 6.165], [8.296, 1.01, 6.002], [8.36, 8.65, 11.139], [0.617, 7.827, 14.593], [8.242, 5.737, 7.326], [5.286, 4.387, 8.264], [9.969, 3.296, 11.921], [10.488, 8.053, 6.279], [6.395, 3.799, 7.255], [9.315, 0.191, 15.22], [2.153, 3.563, 5.545], [5.43, 3.783, 9.779], [1.207, 9.724, 9.355], [2.122, 4.365, 11.451], [8.825, 5.439, 5.839], [1.259, 8.168, 8.94], [3.838, 4.085, 7.602], [4.427, 0.982, 9.874], [0.771, 7.897, 12.933], [0.274, 1.742, 5.835], [5.34, 2.073, 11.946], [7.695, 0.256, 12.525], [6.728, 1.001, 6.332], [0.624, 3.317, 6.08], [4.64, 8.485, 12.033], [7.69, 6.715, 9.669], [9.565, 0.365, 10.564], [6.477, 1.127, 7.96], [5.661, 0.306, 9.082], [1.068, 3.475, 12.287], [6.894, 10.427, 10.048], [3.641, 3.95, 11.722], [6.797, 8.0, 7.349], [0.692, 3.307, 9.222], [1.538, 8.068, 5.761], [9.853, 0.628, 8.03], [2.889, 5.972, 6.09], [6.051, 10.086, 5.908], [1.72, 7.368, 11.747], [1.165, 1.77, 9.401], [4.785, 4.361, 5.185], [4.929, 10.043, 11.979], [1.787, 4.323, 9.875], [4.227, 0.928, 11.508], [0.189, 0.474, 9.395], [9.567, 6.902, 5.541], [9.897, 3.34, 10.258], [8.134, 10.24, 11.072], [7.348, 7.399, 11.104], [9.976, 4.324, 5.51], [4.895, 9.647, 8.23], [7.15, 6.618, 8.143], [6.222, 2.207, 5.348], [6.014, 4.544, 12.377], [1.024, 7.333, 10.298], [7.487, 4.775, 5.076], [0.604, 3.731, 7.634], [3.409, 4.463, 6.068], [5.507, 8.925, 6.911], [6.265, 3.812, 5.634], [5.191, 3.572, 11.371], [3.12, 8.166, 11.566], [0.049, 7.833, 7.931], [9.457, 2.122, 12.875], [2.859, 7.511, 6.53], [9.205, 4.677, 12.299], [9.984, 9.557, 5.93], [9.508, 7.823, 14.973], [9.77, 0.587, 6.423], [9.061, 3.763, 21.91], [2.068, 9.014, 21.917], [7.311, 10.428, 22.395], [3.811, 1.368, 23.924], [0.382, 4.997, 20.212], [3.78, 0.577, 18.375], [2.01, 3.736, 19.723], [5.563, 2.515, 23.498], [2.09, 5.837, 12.12], [6.228, 5.833, 14.8], [3.816, 9.06, 23.875], [0.514, 1.051, 18.68], [1.93, 10.103, 18.27], [2.064, 6.292, 22.107], [7.314, 6.619, 23.919], [0.227, 7.678, 20.154], [7.313, 5.178, 22.394], [2.064, 3.765, 21.912], [7.306, 1.662, 16.767], [5.566, 3.761, 21.911], [3.812, 10.427, 22.398], [3.856, 4.433, 20.082], [9.063, 9.012, 21.913], [4.808, 9.568, 15.311], [0.314, 6.619, 23.921], [5.561, 1.041, 22.109], [7.313, 1.37, 23.92], [8.744, 10.096, 18.031], [0.335, 6.36, 18.585], [4.314, 0.488, 16.54], [9.062, 2.516, 23.495], [3.814, 3.81, 23.869], [6.825, 9.846, 15.194], [2.065, 7.764, 23.499], [2.063, 1.042, 22.109], [0.312, 1.37, 23.922], [3.815, 6.617, 23.92], [3.627, 7.519, 20.267], [4.32, 7.996, 16.352], [9.58, 2.356, 18.019], [0.313, 10.429, 22.398], [3.813, 5.178, 22.393], [9.044, 8.925, 19.78], [5.61, 9.794, 18.479], [5.755, 3.808, 19.608], [5.224, 6.359, 16.682], [7.369, 4.972, 20.264], [1.667, 2.058, 15.335], [7.474, 2.516, 19.659], [5.564, 7.764, 23.495], [2.063, 2.515, 23.497], [0.312, 9.06, 23.873], [5.325, 8.37, 19.916], [3.755, 10.08, 20.233], [2.335, 2.085, 18.625], [9.063, 1.039, 22.107], [2.061, 8.633, 19.778], [5.561, 9.013, 21.91], [6.999, 0.8, 18.594], [7.536, 10.333, 20.316], [5.564, 6.29, 22.105], [5.173, 1.988, 18.942], [7.31, 9.061, 23.87], [7.713, 3.349, 14.728], [7.313, 3.812, 23.871], [3.91, 5.167, 15.553], [0.31, 3.812, 23.868], [0.313, 5.18, 22.394], [9.064, 7.764, 23.498], [9.064, 6.291, 22.107], [0.172, 10.27, 20.194], [9.196, 3.544, 19.811], [2.724, 1.156, 11.986], [8.298, 5.414, 13.956], [4.605, 5.692, 13.615], [9.082, 4.908, 18.26], [1.429, 4.309, 15.728], [1.465, 4.609, 17.858], [4.796, 7.938, 13.577], [8.197, 3.401, 16.768], [6.522, 4.487, 17.68], [7.562, 6.344, 18.524], [7.097, 7.289, 16.731], [9.911, 4.201, 15.713], [5.73, 7.727, 11.095], [5.462, 6.581, 18.695], [9.264, 7.577, 18.073], [1.302, 9.184, 15.13], [8.091, 1.238, 14.166], [1.209, 6.403, 15.13], [1.907, 7.348, 18.225], [1.64, 0.554, 13.938], [0.385, 2.43, 20.176], [8.431, 9.055, 16.154], [7.373, 7.741, 19.983], [3.497, 10.397, 14.125]]}, "structure_after_r2SCAN": {"cell_angstrom": [10.5, 10.5, 29.0], "elements": "O O O O O O Si O Si Si Si O O O O O Si Si Si O O O O O O Si Si Si O O O Si O O O O Si O O O O Si O O O O Si Si O O Si Si O O Si O O O O O Si Si Si Si O O O Si O O O Si O O Hf O O Hf Hf Hf O O O Hf O O O O Hf O O O Hf O O Hf O O O O Hf O Hf O O Hf O O O O O O Hf Hf Hf O Hf Hf O O O Hf Hf O Hf O O O Hf O Hf O O O O O O O O Hf Hf O O Hf O Po Po O Po O O Zr O Zr O O O O O O Zr O O Po O Zr O O", "tags": "010001100100101110101101100111011110100001101111011100001100000110101010222211121121122122122121222111221222211122111111122211121211212121222211111111111111111111111111", "positions_angstrom": [[2.609, 7.785, 8.114], [7.49, 6.693, 12.332], [5.663, 5.964, 8.33], [4.306, 8.141, 6.165], [8.296, 1.01, 6.002], [8.474, 8.804, 11.234], [0.925, 8.064, 14.591], [8.242, 5.737, 7.326], [5.286, 4.387, 8.264], [10.175, 3.671, 11.813], [10.488, 8.053, 6.279], [6.395, 3.799, 7.255], [9.793, 0.599, 14.639], [2.153, 3.563, 5.545], [5.512, 3.73, 9.735], [1.284, 9.816, 9.24], [2.341, 4.531, 11.367], [8.825, 5.439, 5.839], [1.27, 8.239, 8.913], [3.838, 4.085, 7.602], [4.489, 0.88, 9.952], [1.427, 8.165, 13.034], [0.274, 1.742, 5.835], [5.392, 2.132, 11.958], [7.764, 0.623, 12.381], [6.728, 1.001, 6.332], [0.624, 3.317, 6.08], [4.815, 8.627, 11.926], [7.801, 6.847, 9.601], [9.69, 0.463, 10.548], [6.477, 1.127, 7.96], [5.711, 0.269, 9.084], [1.277, 3.675, 12.221], [6.991, 10.419, 10.002], [3.845, 4.122, 11.674], [6.797, 8.0, 7.349], [0.828, 3.408, 9.198], [1.538, 8.068, 5.761], [9.853, 0.628, 8.03], [2.889, 5.972, 6.09], [6.051, 10.086, 5.908], [2.005, 7.554, 11.683], [1.24, 1.857, 9.389], [4.785, 4.361, 5.185], [5.053, 10.185, 12.239], [1.977, 4.418, 9.798], [4.292, 0.994, 11.571], [0.266, 0.562, 9.349], [9.567, 6.902, 5.541], [10.051, 3.6, 10.18], [8.237, 10.406, 11.05], [7.468, 7.579, 10.995], [9.976, 4.324, 5.51], [4.895, 9.647, 8.23], [7.15, 6.618, 8.143], [6.222, 2.207, 5.348], [6.299, 4.466, 12.3], [1.096, 7.526, 10.362], [7.487, 4.775, 5.076], [0.604, 3.731, 7.634], [3.409, 4.463, 6.068], [5.507, 8.925, 6.911], [6.265, 3.812, 5.634], [5.358, 3.611, 11.344], [3.357, 8.342, 11.314], [0.049, 7.833, 7.931], [9.544, 2.523, 12.668], [2.859, 7.511, 6.53], [9.661, 5.151, 12.151], [9.984, 9.557, 5.93], [9.806, 7.968, 14.495], [9.77, 0.587, 6.423], [10.034, 4.422, 21.352], [3.041, 9.674, 21.358], [8.284, 11.087, 21.837], [4.784, 2.027, 23.366], [1.332, 5.644, 19.597], [4.761, 1.168, 17.811], [2.944, 4.33, 19.223], [6.536, 3.174, 22.94], [2.345, 6.017, 12.032], [6.679, 6.194, 14.672], [4.79, 9.719, 23.317], [1.541, 1.68, 18.032], [2.938, 10.642, 17.723], [3.038, 6.952, 21.549], [8.287, 7.278, 23.361], [1.165, 8.3, 19.428], [8.286, 5.837, 21.836], [3.037, 4.424, 21.354], [8.088, 2.12, 16.211], [6.539, 4.42, 21.353], [4.786, 11.086, 21.84], [4.783, 5.047, 19.527], [10.036, 9.671, 21.355], [5.333, 10.015, 14.838], [1.288, 7.278, 23.363], [6.535, 1.7, 21.551], [8.287, 2.029, 23.362], [9.507, 10.59, 17.473], [1.298, 6.941, 17.822], [5.127, 1.128, 15.881], [10.035, 3.175, 22.937], [4.788, 4.469, 23.311], [7.389, 10.232, 14.883], [3.038, 8.423, 22.941], [3.037, 1.701, 21.55], [1.286, 2.029, 23.364], [4.788, 7.276, 23.362], [4.624, 8.177, 19.866], [5.088, 8.627, 16.125], [10.389, 2.837, 17.55], [1.286, 11.088, 21.84], [4.787, 5.837, 21.835], [10.014, 9.525, 19.204], [6.536, 10.409, 17.906], [6.677, 4.39, 19.135], [5.814, 6.895, 16.477], [8.337, 5.574, 19.737], [1.948, 2.27, 15.706], [8.405, 3.162, 19.069], [6.537, 8.424, 22.937], [3.036, 3.174, 22.939], [1.286, 9.72, 23.315], [6.297, 9.019, 19.417], [4.737, 10.709, 19.683], [3.358, 2.672, 18.152], [10.036, 1.698, 21.549], [3.04, 9.184, 19.234], [6.535, 9.672, 21.352], [7.938, 1.373, 18.116], [8.478, 10.942, 19.793], [6.537, 6.949, 21.547], [6.117, 2.584, 18.402], [8.284, 9.72, 23.312], [8.141, 3.931, 14.477], [8.286, 4.471, 23.313], [4.364, 5.612, 15.454], [1.284, 4.471, 23.31], [1.286, 5.839, 21.836], [10.037, 8.424, 22.94], [10.037, 6.95, 21.549], [1.107, 10.911, 19.57], [10.165, 4.153, 19.274], [2.822, 1.237, 12.104], [8.681, 5.855, 13.768], [5.108, 5.85, 13.512], [9.95, 5.454, 17.681], [1.992, 4.521, 15.358], [2.177, 4.938, 17.301], [5.008, 8.015, 13.418], [8.942, 3.906, 16.397], [7.32, 5.075, 17.239], [8.448, 6.909, 18.039], [7.75, 7.788, 16.321], [10.52, 4.506, 15.162], [5.886, 8.006, 10.902], [6.36, 7.128, 18.38], [10.108, 8.125, 17.457], [1.096, 9.518, 15.328], [8.304, 1.646, 14.019], [1.495, 6.822, 15.479], [3.063, 7.684, 17.829], [1.72, 0.786, 14.108], [1.353, 3.05, 19.59], [9.079, 9.454, 15.751], [8.336, 8.363, 19.455], [3.416, 10.347, 14.325]]}, "run_times": ["melt and quench of 2 cells with the learned potential PET-MAD, 64 runs (168 atoms): 2,238 to 5,325 s each on 4 vCPUs (AMD EPYC, Intel Xeon).", "r²SCAN relaxation, 127 runs (168 atoms): 553 to 5,381 s each on 16 vCPUs (AMD EPYC, Intel Xeon).", "HSE06 single point, 4 runs (168 atoms): 785 to 1,457 s each on 16 vCPUs (AMD EPYC, Intel Xeon)."]}